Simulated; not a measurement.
{"formula": "SrAl2Te2Se2", "space_group": "Cccm", "property": "spin–orbit splittings at the band edges", "method": {"name": "r²SCAN with spin–orbit coupling", "program": "dft", "known_error": "In our tests on 11 semiconductors with no atom heavier than tellurium, r²SCAN's split-off energies were typically 5% under the measured ones (in Carrier and Wei, arXiv:cond-mat/0403409), while its gaps are usually too narrow, and its spin splittings have had only one test against measurement (Sakano et al., arXiv:1205.3005)."}, "notes": ["The bands, and so the gap, were made self-consistent with spin–orbit coupling, with no atom moved.", "The crystal has an inversion, which with time reversal keeps every level twofold, so no band's spins are split.", "Coordinates of k are in the reciprocal axes of the conventional cell.", "The remaining notes are on the crystal's structure and ground state.", "The gap in r²SCAN+rVV10 is typically 20 to 30% too narrow, by our tests."], "values": {"r²SCAN_gap_without_the_coupling_eV": 2.54, "r²SCAN_gap_with_the_coupling_eV": 2.47, "valence_top_at": "near k = (0, 0, 0.42)", "conduction_bottom_at": "zone-boundary point k = (0, 1, 0)", "valence_spin_splitting_meV": 0, "valence_spin_splitting_coefficient_α_eV_Å": 0, "conduction_spin_splitting_meV": 0, "conduction_spin_splitting_coefficient_α_eV_Å": 0}, "structure": {"cell": {"a": 6.496, "b": 11.502, "c": 11.281}, "sites": [["Sr", "4a", 0, 0, 0.25], ["Al", "8l", 0.0169, 0.2553, 0], ["Te", "8l", 0.2449, 0.9217, 0], ["Se", "8k", 0.25, 0.25, 0.1651]], "relaxed_in": "r²SCAN+rVV10", "starting_structure": "a calculated one, made by putting other elements into a structure from the Materials Project or the Crystallography Open Database and relaxing it with the learned potential PET-OMat"}, "ground_state": {"method": "r²SCAN+rVV10", "program": "dft", "energy_above_hull_meV_per_atom": 27, "magnetic_order": "none"}, "notes_on_the_results": {"notes": ["Without the coupling, neither edge is a threefold level that lies clear of the other bands, so no split-off energy is given."]}, "run_times": {"this_property": ["r²SCAN single point, 2 runs (14 atoms): 9 s (24 k-points) and 14 s (108 k-points) on 4 vCPUs.", "r²SCAN single point with band energies (14 atoms, 24 k-points, bands at 51 k-points): 19 s on 4 vCPUs (Intel Xeon 6975P-C).", "r²SCAN single point with band energies (14 atoms, 24 k-points, bands at 16 k-points): 3 s on one H100 GPU.", "r²SCAN+SOC single point with band energies (14 atoms, 24 k-points, with a search for the band edges over many further k-points): 24 s on 16 vCPUs (AMD EPYC).", "Together these used 9.2 vCPU-minutes and 3 s of an H100."]}}